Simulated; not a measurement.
{"film": "amorphous In–Ga–Zn oxide (In:Ga:Zn = 3:1:2)", "defect": "an oxygen vacancy", "method": "Plane-wave PAW DFT in VASP 6.6.1, with the potentials In_d, Ga_d_GW, Zn, O and H, at 450 eV, in a periodic amorphous cell of about 72 metal atoms, made self-consistent at the one k-point (¼, ¼, ¼). Each run begins with a rough one in PBEsol, which in a charged cell gives a BRMIX warning, as it starts from neutral atoms. Every run is a single point at a structure that r²SCAN relaxed in our DFT code, in a cell that a learned potential had quenched. A defect's structure is a minimum from a search about one site. It needn't be the lowest there, nor its charge the stable one. The cell has one defect for about 100 O, and a uniform background cancels any charge. Its O are matched to the perfect film's by the least movement, which also names any vacant site, and a distance from the defect is from the nearest of that site and its H. r²SCAN and LAK are meta-GGAs, and HSE06 is a screened hybrid. A quadrupole coupling, as NMR sees it, is C_Q = eQV_zz/h, where V_zz is the largest principal value in size of the electric field gradient at the nucleus, with the atoms at rest and no spin. η is that tensor's asymmetry, from 0 to 1, and near 1 the sign of C_Q means little. Q is 2.85783 for ²H, −25.58 for ¹⁷O, 772 for ¹¹⁵In, 107 for ⁷¹Ga and 122 for ⁶⁷Zn, in mb (Pyykkö, Mol. Phys. 116, 1328, 2018), the last good to 8%. The cores are frozen, so their polarisation is left out. The atoms described are any H, any hydroxyl's O, the nearest metal to any H on metal and, where electrons are trapped, the nearby metal or pair of metals whose spheres gain most s electrons in r²SCAN. Beside an H, those must also match the metals that hold the electrons in our DFT code. If that leaves no O or no metal, the most changed one is added, which is that within 4 Å whose 1s level the defect moves most, up or down. In, Ga and Zn count as bonded to O within 2.65, 2.35 and 2.5 Å, and to H within 2.45, 2.2 and 2.25, and H to O within 1.3.", "film's_making": "The film is modelled by 7 cubic, periodic and stoichiometric cells of 168 atoms, with no surface and no hydrogen of their own. A learned potential cooled each from a melt, at 10 K/ps from 1,900 to 700 K, at no pressure. 1 more of this film's cells was dropped for beginning to crystallise. r²SCAN relaxed the cells to zero pressure, though a cube keeps a shear stress of about 1 GPa, and aged them: it put a vacancy (neutral, and +2) or a proton at each O, or a hydride beside each metal atom, relaxed, undid that and relaxed again, and kept any form that was over 0.04 eV lower with no O–O or metal–metal bond. A wider search can still find lower ones. A sputtered or ALD film isn't made so, and its structure may differ.", "known_errors": "Against PySCF's r²SCAN with all electrons in 11 small molecules, the gradients at In, Ga and Zn were on average 10 to 12% too small with the usual potentials, and 2 to 4% with semicore ones, which free the next s and p shells. With either they were about 4% too small at O, and 3% too large at H. In four cells of amorphous InGaZnO₄, semicore potentials raised In's by 10%, Ga's by 9% and Zn's by 4%. No value here is corrected for that. In five defects' cells with the usual potentials, a cutoff of 600 eV or four k-points moved an element's in r²SCAN by under 1% on average. No larger cell was tried, and no second code has repeated a film.", "lab_check": "Against seven measured couplings of Zn, Ga and O in crystalline oxides and hydroxides, r²SCAN's median miss was 20%, which misses our bar of 15%, LAK's 20% and HSE06's 18%. r²SCAN's were 20 to 26% too small at three Ga, 43% at the one Zn, and up to 17% too large at three O. With semicore potentials, which we tried afterwards, its median miss was 18%. We found none at In or H, or in a film.", "series": "Quadrupole couplings: oxygen vacancies in amorphous In–Ga–Zn oxide (In:Ga:Zn = 3:1:2)", "cell": {"name": "cell 1, site 120", "atoms_with_no_defect": "In36 Ga12 Zn24 O96", "side_Å": 12.97, "film's_density_g/cm³": 6.19}, "charge": "0", "metals_about_the_vacant_site_in_the_perfect_film": "In2Zn2", "atoms_within_4_Å_of_the_defect_or_described_below,_by_their_numbers_in_this_cell,_xyz_in_Å": "the vacant site: 0.00 0.00 0.00; Zn 64: -1.44 0.26 -0.86; In 34: 1.38 0.63 -1.29; Zn 51: -0.74 -1.83 1.14; O 107: -1.55 -1.70 -0.78; In 25: -0.54 2.20 1.11; O 116: -2.31 1.13 0.63; O 158: 1.14 2.62 -0.08; O 86: 0.11 1.07 2.69; O 144: 0.56 -0.93 -2.72; O 123: 0.71 -1.46 2.51; O 103: 2.80 0.64 1.39; In 28: 0.05 -2.84 -1.51; Ga 40: 1.71 0.13 2.77; O 163: -1.91 1.46 -2.45; O 142: 3.29 -0.24 -1.11; Zn 67: -0.78 0.26 -3.44; O 140: -2.21 -1.49 2.33; O 138: -0.17 -3.63 0.51; Zn 48: 2.84 2.55 0.95", "about_this_form": ["In r²SCAN this form's highest filled level lies over the conduction edge or within 0.3 eV of it, so in a larger cell the band may take its electrons."], "nuclei": [{"nucleus": "¹⁷O of atom 107", "is": "the most changed O within 4 Å", "neighbours_(and_how_many_O_each_metal_has)": "Zn at 1.97 Å (3 O), Zn at 2.00 Å (4 O), Zn at 2.09 Å (4 O), In at 2.10 Å (5 O)", "from_the_defect_Å": 2.43, "in_the_perfect_film": "Zn at 1.89 Å (4 O), Zn at 1.92 Å (4 O), In at 2.04 Å (5 O)", "moved_from_there_Å": 0.72, "in_the_perfect_film_in_r²SCAN": {"C_Q_MHz": 4.22, "η": 0.89}, "C_Q_MHz": {"r²SCAN": -2.41, "LAK": 2.26, "HSE06": 2.45}, "η": {"r²SCAN": 0.98, "LAK": 0.98, "HSE06": 1.0}}, {"nucleus": "¹¹⁵In of atom 34", "is": "a metal with a share of the trapped electrons", "neighbours": "O at 2.11, 2.19, 2.27 and 2.34 Å; nearest metal Zn at 2.88 Å", "from_the_defect_Å": 1.99, "in_the_perfect_film": "O at 2.08, 2.11, 2.16, 2.16 and 2.23 Å; nearest metal Zn at 3.18 Å", "moved_from_there_Å": 0.16, "s_electrons_gained_in_r²SCAN": 0.13, "in_the_perfect_film_in_r²SCAN": {"C_Q_MHz": -130, "η": 0.65}, "C_Q_MHz": {"r²SCAN": -217, "LAK": -230, "HSE06": -241}, "η": {"r²SCAN": 0.35, "LAK": 0.32, "HSE06": 0.32}}], "other_atoms_within_4_Å": {"columns": "the atom (and its neighbours), its distance from the defect in Å, C_Q in MHz in the perfect film in r²SCAN, the same here in r²SCAN, LAK and HSE06, and η here in r²SCAN", "rows": ["Zn 64 (3 O, was 4 O) 1.70 -26.4 21.5 20.6 20.2 0.43", "Zn 51 (4 O) 2.28 -7.7 27.1 27.5 27.2 0.54", "In 25 (5 O, was 6 O) 2.52 191 193 192 200 0.94", "O 116 (In3Zn) 2.65 1.44 -2.58 -2.35 -2.64 0.21", "O 158 (In3Zn) 2.86 -1.73 -1.63 -1.56 -1.89 0.65", "O 86 (In3Ga, was In2Ga) 2.89 3.11 2.97 2.72 3.13 0.48", "O 144 (In3Zn) 2.92 -2.54 -2.16 -1.99 -2.26 0.69", "O 123 (InGaZn2) 2.99 2.81 -3.08 -2.92 -3.19 0.76", "O 103 (Ga2Zn) 3.19 5.35 5.34 5.02 5.55 0.26", "In 28 (5 O) 3.22 -357 -307 -304 -325 0.54", "Ga 40 (4 O) 3.25 15.7 18.3 18.4 19.0 0.68", "O 163 (Zn4) 3.43 2.23 -2.44 -2.38 -2.54 0.86", "O 142 (In2Ga) 3.48 5.39 5.51 5.08 5.75 0.34", "Zn 67 (4 O) 3.54 20.4 20.8 21.3 21.5 0.60", "O 140 (In2Zn) 3.54 3.75 3.42 3.12 3.63 0.55", "O 138 (In2Zn2) 3.67 2.95 3.01 2.84 3.18 0.19", "Zn 48 (4 O) 3.94 21.7 19.7 20.0 19.9 0.61"]}, "run_times": ["r²SCAN ground state, with core levels and field gradients, in VASP, 2 runs (167 to 168 atoms): 529 s each on 16 vCPUs (AMD EPYC, Intel Xeon).", "LAK ground state, with core levels and field gradients, in VASP (167 atoms): 568 s on 16 vCPUs (Intel Xeon).", "HSE06 ground state, with core levels and field gradients, in VASP (167 atoms): 3,145 s on 16 vCPUs (AMD EPYC)."]}